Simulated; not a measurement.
{"formula": "La3Ga3Ge2", "space_group": "Cmcm", "property": "electric field gradients and quadrupole couplings", "method": {"name": "r²SCAN", "program": "dft", "known_error": "In our tests on 74 crystals, 83 quadrupole couplings of various elements lay typically 10% from the measured ones, and within 25% four times in five, though small ones can be far off."}, "notes": ["The gradients are for atoms at rest. Vzz is the tensor's principal value of largest size. A coupling is the size of eQVzz/h, for the isotope's tabulated quadrupole moment Q (Stone, IAEA, INDC(NDS)-0833, 2021). A site's number counts its element's sites in the structure's order."], "caution": "Some of these results are doubtful; see the notes after them.", "values": {"sites": {"La1": {"Vzz_1e21_V_per_m2": -8.49, "asymmetry": 0.12, "isotope": "139La", "quadrupole_coupling_size_MHz": 42.3, "highest_NQR_line_MHz": 9.05}, "La2": {"Vzz_1e21_V_per_m2": -5.81, "asymmetry": 0.84, "isotope": "139La", "quadrupole_coupling_size_MHz": 29.0, "highest_NQR_line_MHz": 5.74}, "Ga1": {"Vzz_1e21_V_per_m2": 2.97, "asymmetry": 0.0, "Vzz_axis": "along c", "isotope": "69Ga", "quadrupole_coupling_size_MHz": 12.3, "highest_NQR_line_MHz": 6.14}, "Ga2": {"Vzz_1e21_V_per_m2": -3.58, "asymmetry": 0.99, "isotope": "69Ga", "quadrupole_coupling_size_MHz": 14.8, "highest_NQR_line_MHz": 8.52}, "Ge": {"Vzz_1e21_V_per_m2": -9.16, "asymmetry": 0.39, "isotope": "73Ge", "quadrupole_coupling_size_MHz": 43.4, "highest_NQR_line_MHz": 7.14}}}, "structure": {"cell": {"a": 4.2, "b": 11.671, "c": 16.248}, "sites": [["La", "4c", 0, 0.0554, 0.25], ["La", "8f", 0, 0.3478, 0.0892], ["Ga", "4c", 0, 0.7873, 0.25], ["Ga", "8f", 0, 0.0541, 0.063], ["Ge", "8f", 0, 0.3537, 0.617]], "relaxed_in": "r²SCAN", "starting_structure": "a calculated one from the Alexandria database"}, "ground_state": {"method": "r²SCAN", "program": "dft", "energy_above_hull_meV_per_atom": 68, "magnetic_order": "none"}, "notes_on_the_results": {"notes": ["By Löwdin's projections, Ga1's p orbital along the axis of Vzz holds 0.63 electrons, and the two across it 0.76 each on average; Ga2's p orbital along the axis of Vzz holds 0.85 electrons, and the two across it 0.72 each on average. These counts move charge from anions to cations, so they compare only between sites with like neighbours, and to about 0.03 electron. In our tests an imbalance of under 0.2 electron followed the gradient poorly.", "At La1, La2 and Ge, a coarser mesh of k-points may change the gradient by up to a quarter, or by 0.04 × 10²¹ V/m² where it is small.", "Where the asymmetry is near 1, Vzz's sign and axis say little."]}, "run_times": {"this_property": ["r²SCAN single point with electric field gradients, 2 runs (16 atoms): 30 s (480 k-points) and 36 s (288 k-points) on 16 vCPUs (Intel Xeon).", "r²SCAN single point (16 atoms, 288 k-points): 54 s on 16 vCPUs (Intel Xeon).", "Together these used 32 vCPU-minutes."]}}